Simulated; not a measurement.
{"material": "β-Ga₂O₃/β-Al₁.₅Ga₀.₅O₃ on β-AlGaO₃(010)", "family": "junctions of β-Ga₂O₃'s alloys", "design": {"substrate": "beta-AlGaO3", "face": "010", "first": "beta-Ga2O3", "second": "beta-Al1.5Ga0.5O3"}, "junction": "β-Ga₂O₃/β-Al₁.₅Ga₀.₅O₃ on β-AlGaO₃(010)", "structure": "β-gallia", "substrate": "β-AlGaO₃", "face": "(010)", "method": {"program": "dft", "version": "0.2.0 for most permittivities and relaxations of superlattices", "settings": "PAW at 520 eV. Each layer is relaxed in r²SCAN as a strained bulk crystal. Its band edges are those of a dielectric-dependent hybrid, which is PBE0 with its share of exact exchange set once to the inverse of the layer's electronic permittivity in r²SCAN. r²SCAN adds the shifts from a finer k-mesh and from spin–orbit coupling. The potentials at the atoms of an r²SCAN superlattice line up the two layers, whose middles are held while the interfaces relax, and the barriers are the mean of its two interfaces'."}, "check_against_measurements": {"summary": "The barrier for electrons was compared with 10 measured junctions of β-(Al,Ga)₂O₃ on β-Ga₂O₃ (Bhuiyan et al., 2020, 2021 and 2023; Wakabayashi et al., 2018), each a valence offset from photoemission plus measured gaps, with up to 52% Al, which was rounded to eighths. Its mean error was 0.07 eV in a value and 0.12 eV in a change between two junctions, but nine of the ten come from one laboratory and are uncertain by 0.15 to 0.2 eV, and four are on (100), which isn't offered here since its calculated value depends by up to 0.2 eV on where the alloy's cell is cut. The barrier for holes, on which the type of alignment rests, failed its check, and the face's effect, alloys with In or more Al, other substrates and the gaps are unchecked.", "properties": {"barrier for electrons": {"bar": "met", "least_change_taken_as_resolved": "0.2 eV"}}, "failed": {"barrier for holes": "an error in a change of 0.133 eV, against a bar of 0.06 and 0.125 for predicting no change"}}, "warnings": "An alloy is one small ordered cell, the interfaces are undoped, and the atoms don't vibrate. Whether a layer could be grown, or would relax its strain, separate or take another structure, is untested.", "definitions": "The barrier for electrons is the second layer's conduction edge less the first's, and that for holes is the first's valence edge less the second's. Of the four methods, the last is the result, and the only one that the check against measurements speaks of. The substrate only sets the lattice in the plane. Strain is positive under tension, against a lattice that in an alloy is interpolated linearly between calculated ones.", "barriers_from_the_first_layer_into_the_second_eV": {"r²SCAN": {"electrons": 1.424, "holes": -0.262}, "HSE06": {"electrons": 1.352, "holes": -0.209}, "dielectric-dependent hybrid": {"electrons": 1.549, "holes": 0.144}, "that hybrid with spin–orbit coupling": {"electrons": 1.549, "holes": 0.145}}, "calculated_alignment": "straddling (type I)", "layers": [{"material": "β-Ga₂O₃", "is_an_ordered_model_of_an_alloy": false, "strains_along_the_cell_vectors_in_the_plane_percent": [-1.64, -1.82], "principal_strains_in_the_plane_percent": [-1.89, -1.61], "strain_along_the_growth_percent": 1.13, "mean_bonds_A": {"Ga–O": 1.986, "Ga–O in tetrahedra": 1.833}, "electronic_permittivity_r2scan": 3.74, "share_of_exact_exchange": 0.267, "orbitals_of_the_edges_r2scan": {"valence": {"O 2p": 0.985, "Ga 3d": 0.013}, "conduction": {"O 2s": 0.325, "O 2p": 0.012, "Ga 4s": 0.657, "Ga 4p": 0.005}}, "gap_eV": {"r²SCAN": 3.189, "HSE06": 4.34, "dielectric-dependent hybrid": 5.233, "that hybrid with spin–orbit coupling": 5.234}, "structure_before_relaxing_A": {"symbols": ["O", "O", "O", "O", "O", "O", "O", "O", "O", "O", "O", "O", "Ga", "Ga", "Ga", "Ga", "Ga", "Ga", "Ga", "Ga"], "cell": [[5.714, 0.0, 0.0], [-2.896094, 11.677226, 0.0], [0.0, 0.0, 3.071416]], "positions": [[0.150684, 1.926742, 0.0], [2.715958, 2.02016, 0.0], [0.032035, 5.791904, 0.0], [2.78587, 5.885322, 0.0], [0.101948, 9.657066, 0.0], [2.667221, 9.750483, 0.0], [4.233918, 0.046709, 1.535708], [1.549995, 3.818453, 1.535708], [4.115268, 3.911871, 1.535708], [-1.297363, 7.765355, 1.535708], [1.267911, 7.858773, 1.535708], [-1.416012, 11.630517, 1.535708], [2.935132, 3.970257, 0.0], [-0.117226, 7.706969, 0.0], [1.330821, 1.868356, 1.535708], [1.487085, 9.80887, 1.535708], [4.281982, 1.05095, 0.0], [-1.464076, 10.626275, 0.0], [-0.016029, 4.787663, 1.535708], [2.833934, 6.889563, 1.535708]]}, "structure_after_relaxing_A": {"symbols": ["O", "O", "O", "O", "O", "O", "O", "O", "O", "O", "O", "O", "Ga", "Ga", "Ga", "Ga", "Ga", "Ga", "Ga", "Ga"], "cell": [[5.714, 0.0, 0.0], [-2.896094, 11.677226, 0.0], [0.0, 0.0, 3.073483]], "positions": [[0.141374, 1.946877, -0.0], [2.70448, 2.01182, -0.0], [0.015856, 5.795228, -0.0], [2.802049, 5.881997, -0.0], [0.113426, 9.665405, -0.0], [2.676532, 9.730349, -0.0], [4.250096, 0.043385, 1.536741], [1.561473, 3.826792, 1.536741], [4.124579, 3.891736, 1.536741], [-1.306673, 7.78549, 1.536741], [1.256432, 7.850433, 1.536741], [-1.432191, 11.633841, 1.536741], [2.944127, 3.973445, -0.0], [-0.126221, 7.703781, -0.0], [1.321826, 1.865168, 1.536741], [1.49608, 9.812058, 1.536741], [4.277087, 1.045911, -0.0], [-1.459182, 10.631315, 0.0], [-0.011134, 4.792702, 1.536741], [2.82904, 6.884524, 1.536741]]}}, {"material": "β-Al₁.₅Ga₀.₅O₃", "is_an_ordered_model_of_an_alloy": true, "strains_along_the_cell_vectors_in_the_plane_percent": [0.83, 0.94], "principal_strains_in_the_plane_percent": [0.82, 0.98], "strain_along_the_growth_percent": -0.81, "mean_bonds_A": {"Al–O": 1.934, "Al–O in tetrahedra": 1.776, "Ga–O in tetrahedra": 1.843}, "electronic_permittivity_r2scan": 3.16, "share_of_exact_exchange": 0.316, "orbitals_of_the_edges_r2scan": {"valence": {"O 2p": 0.98, "Al 3p": 0.01}, "conduction": {"O 2s": 0.294, "O 2p": 0.087, "Al 3s": 0.256, "Al 3p": 0.016, "Ga 4s": 0.339, "Ga 4p": 0.007}}, "gap_eV": {"r²SCAN": 4.351, "HSE06": 5.483, "dielectric-dependent hybrid": 6.927, "that hybrid with spin–orbit coupling": 6.927}, "structure_before_relaxing_A": {"symbols": ["O", "O", "O", "O", "O", "O", "O", "O", "O", "O", "O", "O", "Al", "Al", "Al", "Al", "Al", "Al", "Ga", "Ga"], "cell": [[5.714, 0.0, 0.0], [-2.896094, 11.677226, 0.0], [0.0, 0.0, 2.926268]], "positions": [[0.150684, 1.926742, 0.0], [2.715958, 2.02016, 0.0], [0.032035, 5.791904, 0.0], [2.78587, 5.885322, 0.0], [0.101948, 9.657066, 0.0], [2.667221, 9.750483, 0.0], [4.233918, 0.046709, 1.463134], [1.549995, 3.818453, 1.463134], [4.115268, 3.911871, 1.463134], [-1.297363, 7.765355, 1.463134], [1.267911, 7.858773, 1.463134], [-1.416012, 11.630517, 1.463134], [2.935132, 3.970257, 0.0], [-0.117226, 7.706969, 0.0], [1.330821, 1.868356, 1.463134], [1.487085, 9.80887, 1.463134], [4.281982, 1.05095, 0.0], [-1.464076, 10.626275, 0.0], [-0.016029, 4.787663, 1.463134], [2.833934, 6.889563, 1.463134]]}, "structure_after_relaxing_A": {"symbols": ["O", "O", "O", "O", "O", "O", "O", "O", "O", "O", "O", "O", "Al", "Al", "Al", "Al", "Al", "Al", "Ga", "Ga"], "cell": [[5.714, 0.0, 0.0], [-2.896094, 11.677226, 0.0], [0.0, 0.0, 2.918058]], "positions": [[0.167461, 1.833199, 0.0], [2.736885, 1.990465, 0.0], [0.03621, 5.873485, -0.0], [2.781696, 5.80374, 0.0], [0.08102, 9.68676, 0.0], [2.650445, 9.844027, 0.0], [4.229823, 0.071878, 1.459029], [1.555497, 3.74976, 1.459029], [4.083015, 3.894472, 1.459029], [-1.265109, 7.782753, 1.459029], [1.262408, 7.927465, 1.459029], [-1.411918, 11.605348, 1.459029], [2.902474, 3.932885, 0.0], [-0.084568, 7.744341, 0.0], [1.354828, 1.802292, 1.459029], [1.463078, 9.874934, 1.459029], [4.290747, 1.055165, 0.0], [-1.472841, 10.622061, 0.0], [-0.020354, 4.770742, 1.459029], [2.83826, 6.906484, 1.459029]]}}], "superlattice": {"thicknesses_A": {"β-Al₁.₅Ga₀.₅O₃": 10.2, "β-Ga₂O₃": 10.8}, "atoms_held": [2, 5, 9, 12, 16, 19, 22, 25, 29, 32, 36, 39, 44, 47, 50, 53, 58, 61, 64, 67, 71, 74, 78, 81, 85, 88, 93, 96, 100, 103, 107, 110, 113, 116, 121, 124, 127, 130, 135, 138], "structure_before_relaxing_A": {"symbols": ["O", "O", "O", "O", "O", "O", "O", "O", "O", "O", "O", "O", "O", "O", "O", "O", "O", "O", "O", "O", "O", "O", "O", "O", "O", "O", "O", "O", "O", "O", "O", "O", "O", "O", "O", "O", "O", "O", "O", "O", "O", "O", "Al", "Al", "Al", "Al", "Al", "Al", "Al", "Al", "Al", "Al", "Al", "Al", "Al", "Al", "Al", "Al", "Al", "Al", "Al", "Al", "Al", "Ga", "Ga", "Ga", "Ga", "Ga", "Ga", "Ga", "O", "O", "O", "O", "O", "O", "O", "O", "O", "O", "O", "O", "O", "O", "O", "O", "O", "O", "O", "O", "O", "O", "O", "O", "O", "O", "O", "O", "O", "O", "O", "O", "O", "O", "O", "O", "O", "O", "O", "O", "O", "O", "Ga", "Ga", "Ga", "Ga", "Ga", "Ga", "Ga", "Ga", "Ga", "Ga", "Ga", "Ga", "Ga", "Ga", "Ga", "Ga", "Ga", "Ga", "Ga", "Ga", "Ga", "Ga", "Ga", "Ga", "Ga", "Ga", "Ga", "Ga"], "cell": [[5.714, 0.0, 0.0], [-2.896094, 11.677226, 0.0], [0.0, 0.0, 20.970394]], "positions": [[0.167461, 1.833199, 0.0], [0.167461, 1.833199, 2.918058], [0.167461, 1.833199, 5.836116], [0.167461, 1.833199, 8.754174], [2.736885, 1.990465, 2.918058], [2.736885, 1.990465, 5.836116], [2.736885, 1.990465, 8.754174], [0.03621, 5.873485, 0.0], [0.03621, 5.873485, 2.918058], [0.03621, 5.873485, 5.836116], [0.03621, 5.873485, 8.754174], [2.781696, 5.80374, 2.918058], [2.781696, 5.80374, 5.836116], [2.781696, 5.80374, 8.754174], [0.08102, 9.68676, 0.0], [0.08102, 9.68676, 2.918058], [0.08102, 9.68676, 5.836116], [0.08102, 9.68676, 8.754174], [2.650445, 9.844027, 2.918058], [2.650445, 9.844027, 5.836116], [2.650445, 9.844027, 8.754174], [4.229823, 0.071878, 1.459029], [4.229823, 0.071878, 4.377087], [4.229823, 0.071878, 7.295145], [1.555497, 3.74976, 1.459029], [1.555497, 3.74976, 4.377087], [1.555497, 3.74976, 7.295145], [1.555497, 3.74976, 10.213203], [4.083015, 3.894472, 1.459029], [4.083015, 3.894472, 4.377087], [4.083015, 3.894472, 7.295145], [-1.265109, 7.782753, 1.459029], [-1.265109, 7.782753, 4.377087], [-1.265109, 7.782753, 7.295145], [-1.265109, 7.782753, 10.213203], [1.262408, 7.927465, 1.459029], [1.262408, 7.927465, 4.377087], [1.262408, 7.927465, 7.295145], [-1.411918, 11.605348, 1.459029], [-1.411918, 11.605348, 4.377087], [-1.411918, 11.605348, 7.295145], [-1.411918, 11.605348, 10.213203], [2.902474, 3.932885, 0.0], [2.902474, 3.932885, 2.918058], [2.902474, 3.932885, 5.836116], [2.902474, 3.932885, 8.754174], [-0.084568, 7.744341, 2.918058], [-0.084568, 7.744341, 5.836116], [-0.084568, 7.744341, 8.754174], [1.354828, 1.802292, 1.459029], [1.354828, 1.802292, 4.377087], [1.354828, 1.802292, 7.295145], [1.463078, 9.874934, 1.459029], [1.463078, 9.874934, 4.377087], [1.463078, 9.874934, 7.295145], [1.463078, 9.874934, 10.213203], [4.290747, 1.055165, 0.0], [4.290747, 1.055165, 2.918058], [4.290747, 1.055165, 5.836116], [4.290747, 1.055165, 8.754174], [-1.472841, 10.622061, 2.918058], [-1.472841, 10.622061, 5.836116], [-1.472841, 10.622061, 8.754174], [-0.020354, 4.770742, 1.459029], [-0.020354, 4.770742, 4.377087], [-0.020354, 4.770742, 7.295145], [2.83826, 6.906484, 1.459029], [2.83826, 6.906484, 4.377087], [2.83826, 6.906484, 7.295145], [2.83826, 6.906484, 10.213203], [0.141374, 1.946877, 11.749945], [0.141374, 1.946877, 14.823428], [0.141374, 1.946877, 17.896911], [2.70448, 2.01182, 11.749945], [2.70448, 2.01182, 14.823428], [2.70448, 2.01182, 17.896911], [2.70448, 2.01182, 0.0], [0.015856, 5.795228, 11.749945], [0.015856, 5.795228, 14.823428], [0.015856, 5.795228, 17.896911], [2.802049, 5.881997, 11.749945], [2.802049, 5.881997, 14.823428], [2.802049, 5.881997, 17.896911], [2.802049, 5.881997, 0.0], [0.113426, 9.665405, 11.749945], [0.113426, 9.665405, 14.823428], [0.113426, 9.665405, 17.896911], [2.676532, 9.730349, 11.749945], [2.676532, 9.730349, 14.823428], [2.676532, 9.730349, 17.896911], [2.676532, 9.730349, 0.0], [4.250096, 0.043385, 10.213203], [4.250096, 0.043385, 13.286686], [4.250096, 0.043385, 16.360169], [4.250096, 0.043385, 19.433652], [1.561473, 3.826792, 13.286686], [1.561473, 3.826792, 16.360169], [1.561473, 3.826792, 19.433652], [4.124579, 3.891736, 10.213203], [4.124579, 3.891736, 13.286686], [4.124579, 3.891736, 16.360169], [4.124579, 3.891736, 19.433652], [-1.306673, 7.78549, 13.286686], [-1.306673, 7.78549, 16.360169], [-1.306673, 7.78549, 19.433652], [1.256432, 7.850433, 10.213203], [1.256432, 7.850433, 13.286686], [1.256432, 7.850433, 16.360169], [1.256432, 7.850433, 19.433652], [-1.432191, 11.633841, 13.286686], [-1.432191, 11.633841, 16.360169], [-1.432191, 11.633841, 19.433652], [2.944127, 3.973445, 11.749945], [2.944127, 3.973445, 14.823428], [2.944127, 3.973445, 17.896911], [-0.126221, 7.703781, 11.749945], [-0.126221, 7.703781, 14.823428], [-0.126221, 7.703781, 17.896911], [-0.126221, 7.703781, 0.0], [1.321826, 1.865168, 10.213203], [1.321826, 1.865168, 13.286686], [1.321826, 1.865168, 16.360169], [1.321826, 1.865168, 19.433652], [1.49608, 9.812058, 13.286686], [1.49608, 9.812058, 16.360169], [1.49608, 9.812058, 19.433652], [4.277087, 1.045911, 11.749945], [4.277087, 1.045911, 14.823428], [4.277087, 1.045911, 17.896911], [-1.459182, 10.631315, 11.749945], [-1.459182, 10.631315, 14.823428], [-1.459182, 10.631315, 17.896911], [-1.459182, 10.631315, 0.0], [-0.011134, 4.792702, 10.213203], [-0.011134, 4.792702, 13.286686], [-0.011134, 4.792702, 16.360169], [-0.011134, 4.792702, 19.433652], [2.82904, 6.884524, 13.286686], [2.82904, 6.884524, 16.360169], [2.82904, 6.884524, 19.433652]]}, "structure_after_relaxing_A": {"symbols": ["O", "O", "O", "O", "O", "O", "O", "O", "O", "O", "O", "O", "O", "O", "O", "O", "O", "O", "O", "O", "O", "O", "O", "O", "O", "O", "O", "O", "O", "O", "O", "O", "O", "O", "O", "O", "O", "O", "O", "O", "O", "O", "Al", "Al", "Al", "Al", "Al", "Al", "Al", "Al", "Al", "Al", "Al", "Al", "Al", "Al", "Al", "Al", "Al", "Al", "Al", "Al", "Al", "Ga", "Ga", "Ga", "Ga", "Ga", "Ga", "Ga", "O", "O", "O", "O", "O", "O", "O", "O", "O", "O", "O", "O", "O", "O", "O", "O", "O", "O", "O", "O", "O", "O", "O", "O", "O", "O", "O", "O", "O", "O", "O", "O", "O", "O", "O", "O", "O", "O", "O", "O", "O", "O", "Ga", "Ga", "Ga", "Ga", "Ga", "Ga", "Ga", "Ga", "Ga", "Ga", "Ga", "Ga", "Ga", "Ga", "Ga", "Ga", "Ga", "Ga", "Ga", "Ga", "Ga", "Ga", "Ga", "Ga", "Ga", "Ga", "Ga", "Ga"], "cell": [[5.714, 0.0, 0.0], [-2.896094, 11.677226, 0.0], [0.0, 0.0, 20.970394]], "positions": [[0.140739, 1.8559, 0.022428], [0.161765, 1.84739, 2.920546], [0.167461, 1.833199, 5.836116], [0.128273, 1.850229, 8.704944], [2.741351, 1.996727, 2.916661], [2.736885, 1.990465, 5.836116], [2.753942, 2.004797, 8.721313], [0.026626, 5.805931, -0.053461], [0.031593, 5.859984, 2.905139], [0.03621, 5.873485, 5.836116], [0.036665, 5.876436, 8.773241], [2.776065, 5.797684, 2.916589], [2.781696, 5.80374, 5.836116], [2.788851, 5.811028, 8.775999], [0.124165, 9.682909, 0.004769], [0.079972, 9.687332, 2.914577], [0.08102, 9.68676, 5.836116], [0.07781, 9.67572, 8.762207], [2.650324, 9.85155, 2.921261], [2.650445, 9.844027, 5.836116], [2.646971, 9.827626, 8.756899], [4.236533, 0.064561, 1.440702], [4.229823, 0.071878, 4.377087], [4.222889, 0.058856, 7.290398], [1.557699, 3.756836, 1.448134], [1.555497, 3.74976, 4.377087], [1.556751, 3.757311, 7.292095], [1.562293, 3.808373, 10.194522], [4.069418, 3.908253, 1.444471], [4.083015, 3.894472, 4.377087], [4.082009, 3.914128, 7.292169], [-1.296567, 7.776074, 1.497709], [-1.265109, 7.782753, 4.377087], [-1.263824, 7.778985, 7.296713], [-1.283121, 7.781464, 10.200752], [1.271238, 7.914076, 1.503949], [1.262408, 7.927465, 4.377087], [1.262379, 7.923053, 7.29258], [-1.407303, 11.652692, 1.499236], [-1.411918, 11.605348, 4.377087], [-1.415119, 11.600194, 7.301779], [-1.42268, 11.595091, 10.203839], [2.907578, 3.94077, -0.02754], [2.905391, 3.934926, 2.917469], [2.902474, 3.932885, 5.836116], [2.909144, 3.944546, 8.750637], [-0.081669, 7.732028, 2.924073], [-0.084568, 7.744341, 5.836116], [-0.082758, 7.739239, 8.755111], [1.356944, 1.829645, 1.463778], [1.354828, 1.802292, 4.377087], [1.357232, 1.805167, 7.285151], [1.459248, 9.860529, 1.473952], [1.463078, 9.874934, 4.377087], [1.462983, 9.867197, 7.293257], [1.461513, 9.839732, 10.218744], [4.279648, 1.058906, -0.016506], [4.292277, 1.050083, 2.909083], [4.290747, 1.055165, 5.836116], [4.275543, 1.039399, 8.750341], [-1.471889, 10.620646, 2.922169], [-1.472841, 10.622061, 5.836116], [-1.477871, 10.601263, 8.752673], [-0.025775, 4.754095, 1.444381], [-0.020354, 4.770742, 4.377087], [-0.01721, 4.777423, 7.304413], [2.822625, 6.882738, 1.442889], [2.83826, 6.906484, 4.377087], [2.839899, 6.900918, 7.303587], [2.829326, 6.906568, 10.244635], [0.134593, 1.929114, 11.75558], [0.141374, 1.946877, 14.823428], [0.138115, 1.954982, 17.900736], [2.701731, 2.00187, 11.759025], [2.70448, 2.01182, 14.823428], [2.701983, 2.010165, 17.894686], [2.752309, 2.009585, 0.007], [0.022458, 5.803056, 11.770788], [0.015856, 5.795228, 14.823428], [0.009879, 5.786629, 17.897258], [2.799636, 5.884845, 11.766815], [2.802049, 5.881997, 14.823428], [2.794287, 5.865779, 17.885364], [2.790909, 5.81243, -0.051048], [0.126474, 9.677734, 11.710372], [0.113426, 9.665405, 14.823428], [0.118296, 9.669772, 17.896968], [2.633185, 9.759592, 11.696981], [2.676532, 9.730349, 14.823428], [2.668375, 9.746811, 17.900088], [2.646516, 9.762689, 0.021173], [4.236137, 0.031386, 10.201308], [4.243626, 0.037356, 13.293175], [4.250096, 0.043385, 16.360169], [4.252507, 0.091296, 19.475929], [1.562305, 3.821228, 13.284583], [1.561473, 3.826792, 16.360169], [1.564912, 3.805536, 19.484351], [4.107013, 3.892385, 10.201584], [4.125382, 3.890017, 13.287909], [4.124579, 3.891736, 16.360169], [4.09306, 3.885174, 19.474788], [-1.309133, 7.806122, 13.282876], [-1.306673, 7.78549, 16.360169], [-1.322873, 7.79682, 19.417755], [1.26912, 7.916824, 10.191157], [1.257899, 7.858846, 13.281679], [1.256432, 7.850433, 16.360169], [1.261241, 7.861333, 19.421289], [-1.439451, 11.619729, 13.280577], [-1.432191, 11.633841, 16.360169], [-1.422862, 11.62652, 19.414168], [2.945297, 3.967857, 11.750632], [2.944127, 3.973445, 14.823428], [2.950591, 3.95941, 17.903675], [-0.121509, 7.715436, 11.746699], [-0.126221, 7.703781, 14.823428], [-0.121752, 7.703926, 17.898566], [-0.12024, 7.713865, -0.031881], [1.320701, 1.829432, 10.22694], [1.32173, 1.855843, 13.285814], [1.321826, 1.865168, 16.360169], [1.314444, 1.849324, 19.446644], [1.500799, 9.813904, 13.274966], [1.49608, 9.812058, 16.360169], [1.495945, 9.840786, 19.439453], [4.270009, 1.021257, 11.745507], [4.277087, 1.045911, 14.823428], [4.276868, 1.040626, 17.904685], [-1.47303, 10.611095, 11.745802], [-1.459182, 10.631315, 14.823428], [-1.456952, 10.623326, 17.88634], [-1.469907, 10.632165, -0.019254], [-0.017498, 4.788886, 10.245475], [-0.008522, 4.786435, 13.294419], [-0.011134, 4.792702, 16.360169], [-0.024678, 4.762914, 19.41851], [2.832075, 6.890388, 13.294781], [2.82904, 6.884524, 16.360169], [2.822633, 6.866051, 19.420323]]}}, "run_times": ["r²SCAN relaxation of a strained layer in the DFT code (20 atoms): 25 s on 16 vCPUs (AMD EPYC).", "r²SCAN bands and permittivity of a strained layer in the DFT code (20 atoms): 311 s on 16 vCPUs (AMD EPYC).", "r²SCAN, HSE06, dielectric-dependent hybrid and spin–orbit levels of a strained layer in the DFT code (20 atoms): 132 s on 16 vCPUs (AMD EPYC).", "r²SCAN relaxation of a strained layer in the DFT code (20 atoms): 17 s on 16 vCPUs (AMD EPYC).", "r²SCAN bands and permittivity of a strained layer in the DFT code (20 atoms): 76 s on 16 vCPUs (Intel Xeon).", "r²SCAN, HSE06, dielectric-dependent hybrid and spin–orbit levels of a strained layer in the DFT code (20 atoms): 72 s on 16 vCPUs (Intel Xeon).", "r²SCAN relaxation of the superlattice (140 atoms): 89 s on 16 vCPUs (AMD EPYC)."]}